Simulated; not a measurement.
{"molecule": "Ni(EtCp)", "what": "The cross section and rate for the ionisation of (ethylcyclopentadienyl)nickel by electrons, with its polarisability, in the gas", "formula": "C7H9Ni", "ligands": {"EtCp": "ethylcyclopentadienyl"}, "about": "Each species is calculated as one molecule in vacuum, in its lowest form found. Molecules are chosen to fill series, and some have never been made.", "series": ["The ions of M(EtCp), in the gas", "The ions of NiX, in the gas"], "method": {"structure": "The lowest form found of the neutral, a doublet, from starts that the learned potential OrbMol-v2 proposed. It was relaxed in ωB97X-D3(BJ), in PySCF.", "cross_section": "The binary-encounter-Bethe (BEB) model of Kim and Rudd (Phys. Rev. A 50, 3954), a formula with no fitted constant, on the binding and kinetic energies of Hartree–Fock orbitals from PySCF 2.15.1. Those are in def2-TZVP. The level with the largest share (68%) of the orbital that ωB97X-D3(BJ)'s ion lacks is moved to ωB97M-V's vertical ionisation energy, as is any that lies above that, and the others keep Hartree–Fock's energies, which are often too deep. The rates depend strongly on those levels, so they're rougher than the peak. It's the total over all the ions that a collision gives, but leaves out excitation followed by autoionisation. Orbitals of like energies are listed together. Atoms beyond Ne have that basis uncontracted, and SBKJC core potentials, after Huo and Kim (Chem. Phys. Lett. 319, 576). Ionisation from those cores is left out.", "on_G₀W₀'s_levels": "The same sum, on ωB97X-D3(BJ)'s orbitals in that basis, with their binding energies from PySCF's G₀W₀ (density-fitted, by analytic continuation), and with no level moved. Each estimates a band of the photoelectron spectrum, without spin–orbit coupling, though beyond about 20 eV a real band often breaks up into satellites. Levels that DFT puts deeper than 40 eV only keep DFT's energies, and are marked so. A level's make-up is Löwdin's, in the free atoms' orbitals. Each spin has levels of its own, which only roughly stand for the ion's multiplets.", "dipole_and_polarisability": "ωB97M-V without its VV10 term, in PySCF, with all electrons in x2c-TZVPPall and diffuse functions. The polarisability is the electronic part alone, from the dipole in small static fields."}, "checks_against_measurements": ["On 1 measured peak cross section of a transition metal's compound, BEB on Hartree–Fock's levels is off by 0.30 Å² (2.0%), but that is too few to judge. BEB on G₀W₀'s levels is off by 9.7%.", "The rates, and the cross sections away from the peak, aren't checked.", "On 23 measured first photoelectron bands of transition metals' compounds (mostly closed shells), G₀W₀ is off by a mean of 0.25 eV (2.6%) and at most 0.7 eV, which passes the limit of 5% that was set beforehand. Their deeper levels aren't checked.", "On 16 measured polarisabilities (of hydrides, halides, three metallocenes and OsO4), ωB97M-V is off by a mean of 0.31 Å³ (3.6%), which passes the limit of 6% that was set beforehand, as do its trends. It had no case like this one, so this counts as unchecked."], "vertical_ionisation_energy_eV": {"ωB97M-V": 6.65, "PBE0-D3(BJ)": 6.48, "r²SCAN-D4": 6.32, "B2GP-PLYP-D3(BJ)": 7.13, "CCSD(T)": 6.67}, "Hartree–Fock_orbitals_[binding_eV,kinetic_eV,electrons]": [[7.3, 58.9, 1, "moved to the ionisation energy"], [7.4, 45.2, 1], [7.6, 44.0, 1], [8.2, 32.4, 1], [10.6, 209.8, 1], [11.2, 212.7, 1], [11.6, 176.3, 1], [12.2, 179.5, 1], [12.5, 161.5, 1], [12.7, 114.5, 3], [12.7, 144.0, 1], [12.9, 38.6, 1], [13.0, 82.3, 1], [13.3, 46.2, 1], [13.3, 118.8, 2], [13.8, 69.4, 1], [14.0, 36.9, 2], [14.2, 53.0, 2], [14.4, 32.1, 1], [14.6, 45.9, 1], [14.8, 68.4, 1], [15.4, 80.9, 1], [15.5, 30.0, 1], [15.8, 127.2, 1], [16.4, 25.6, 2], [18.1, 33.8, 2], [19.1, 34.2, 2], [19.6, 35.4, 2], [22.6, 36.4, 2], [25.4, 40.9, 4], [28.2, 36.0, 2], [31.3, 37.9, 2], [82.8, 124.7, 3], [84.9, 125.4, 1], [87.2, 125.8, 2], [128.8, 65.7, 1], [131.9, 66.1, 1], [305.1, 435.9, 14]], "BEB_cross_section_Å²": {"8 eV": 0.258, "10 eV": 1.1, "12 eV": 1.91, "15 eV": 3.49, "20 eV": 6.96, "30 eV": 12.4, "50 eV": 17.4, "70 eV": 18.8, "100 eV": 18.7, "200 eV": 15.7, "500 eV": 9.74, "1000 eV": 6.07}, "its_peak": {"eV": 82, "Å²": 18.9}, "BEB_rate_coefficient_for_Maxwellian_electrons_m³_per_s": {"kT = 2 eV": {"value": 1.2e-15, "with_the_methods'_highest_and_lowest_ionisation_energies": [1.1e-15, 1.3e-15]}, "kT = 3 eV": {"value": 6.1e-15, "with_the_methods'_highest_and_lowest_ionisation_energies": [5.8e-15, 6.5e-15]}, "kT = 5 eV": {"value": 3e-14, "with_the_methods'_highest_and_lowest_ionisation_energies": [2.9e-14, 3e-14]}, "kT = 10 eV": {"value": 1.3e-13, "with_the_methods'_highest_and_lowest_ionisation_energies": [1.3e-13, 1.4e-13]}}, "on_G₀W₀'s_levels": {"G₀W₀_levels_[binding_eV,kinetic_eV,electrons,make-up]": [[6.6, 117.2, 1, "57% C 2p, 39% Ni 3d"], [7.0, 95.2, 1, "69% C 2p, 27% Ni 3d"], [7.4, 68.1, 1, "82% C 2p"], [7.5, 209.3, 1, "92% Ni 3d"], [7.8, 216.2, 1, "95% Ni 3d"], [8.3, 51.9, 1, "82% C 2p"], [8.4, 220.7, 1, "95% Ni 3d"], [8.6, 221.9, 1, "95% Ni 3d"], [8.8, 221.7, 1, "95% Ni 3d"], [9.1, 129.1, 1, "52% Ni 3d, 45% C 2p"], [9.3, 223.6, 1, "95% Ni 3d"], [9.5, 153.3, 1, "63% Ni 3d, 34% C 2p"], [10.5, 156.6, 1, "59% Ni 3d, 32% C 2p"], [11.8, 35.6, 1, "65% C 2p, 33% H 1s"], [11.9, 39.1, 2, "70% C 2p, 26% H 1s"], [12.0, 51.8, 1, "66% C 2p, 22% H 1s"], [12.4, 32.4, 1, "74% C 2p, 21% H 1s"], [12.5, 36.1, 1, "73% C 2p, 21% H 1s"], [12.8, 36.5, 1, "74% C 2p, 23% H 1s"], [12.8, 44.0, 1, "68% C 2p, 24% H 1s"], [13.0, 36.2, 1, "76% C 2p"], [13.2, 31.8, 2, "77% C 2p"], [13.3, 38.3, 2, "72% C 2p, 20% H 1s"], [13.3, 46.0, 1, "65% C 2p, 25% H 1s"], [14.4, 30.6, 2, "71% C 2p, 22% H 1s"], [15.3, 25.6, 2, "65% C 2p, 28% H 1s"], [16.4, 32.7, 2, "63% C 2p, 21% H 1s"], [17.2, 33.0, 2, "52% C 2p, 26% H 1s"], [17.6, 35.7, 2, "51% C 2p, 23% C 2s"], [20.1, 37.2, 2, "38% C 2s, 31% C 2p"], [21.9, 41.6, 4, "54% C 2s, 29% C 2p"], [24.4, 36.8, 2, "59% C 2s, 20% H 1s"], [26.4, 38.4, 2, "65% C 2s, 24% C 2p"], [71.8, 124.8, 4, "100% Ni 3p", "DFT's"], [73.7, 125.4, 2, "100% Ni 3p", "DFT's"], [113.3, 65.8, 2, "99% Ni 3s", "DFT's"], [279.3, 435.5, 14, "99% C 1s", "DFT's"]], "BEB_cross_section_Å²": {"8 eV": 0.226, "10 eV": 1.02, "12 eV": 1.97, "15 eV": 4.33, "20 eV": 8.85, "30 eV": 15.5, "50 eV": 21.2, "70 eV": 22.6, "100 eV": 22.3, "200 eV": 18.5, "500 eV": 11.5, "1000 eV": 7.15}, "its_peak": {"eV": 80, "Å²": 22.7}, "BEB_rate_coefficient_for_Maxwellian_electrons_m³_per_s": {"kT = 2 eV": 1.2e-15, "kT = 3 eV": 7e-15, "kT = 5 eV": 3.6e-14, "kT = 10 eV": 1.6e-13}, "agreement": "Its first level, at 6.58 eV, is 1% below ωB97M-V's vertical ionisation energy without its spin–orbit shift. Its peak is 20% above that on Hartree–Fock's levels, and its rate at kT = 3 eV is 13% above theirs."}, "in_ωB97M-V": {"dipole_moment_D": 2.23, "mean_polarisability_Å³": 15.3}, "atoms_in_ωB97X-D3(BJ)_Å": "Ni 0.000 0.000 0.000; C 0.388 0.751 -1.992; C 1.180 -0.410 -1.751; C 1.166 -1.687 -2.552; C 0.906 -2.936 -1.706; C 2.041 -0.123 -0.632; C 1.782 1.206 -0.189; C 0.730 1.733 -1.005; H -0.335 0.871 -2.800; H 2.130 -1.799 -3.080; H 0.395 -1.604 -3.335; H 0.911 -3.852 -2.319; H 1.670 -3.053 -0.921; H -0.077 -2.866 -1.207; H 2.801 -0.796 -0.230; H 2.298 1.733 0.613; H 0.311 2.737 -0.933", "run_times": ["ωB97X-D3(BJ) relaxations of a neutral species, with its vibrations, and its single points in four functionals and with spin–orbit coupling, and its ions at that structure, its Hartree–Fock orbitals and its dipole in small fields, in PySCF (17 atoms): 2,854 s on 8 vCPUs (AMD EPYC).", "ωB97X-D3(BJ) single points of a neutral and its cation, with the neutral's Hartree–Fock orbitals and G0W0 levels, in PySCF (17 atoms): 286 s on 8 vCPUs (Intel Xeon)."]}